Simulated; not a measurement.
{"formula": "Ni3Pt4Ga2", "space_group": "C2/m", "property": "magnetic ground state among collinear orders", "method": {"name": "r²SCAN", "program": "dft", "known_error": "On metals of V to Ni other than oxides and halides in our tests, it told rightly whether a magnet has a net moment or is an antiferromagnet in 82 of 96, made strong magnets' net moments 14% too large on average, and gave moments to 13 of 22 that have no magnetic order. Its competing phases and elements may have used any of our builds. Put on one zero, their energies agreed within 0.13 meV per atom in nine of ten, but about one magnetic run in fifty ended in another state."}, "notes": ["The moments are spins alone, and a site's is that within a sphere whose radius is about 0.4 of its atom's shortest bond.", "A label such as Ni1 counts that element's sites, in the structure's order.", "The values with spin–orbit coupling rest on a further run, with no atom moved and the spins started along c. All the others leave it out.", "Moments that are too large can reverse the polarisation's sign, as they do in iron.", "In our tests r²SCAN made most magnetic metals' net moments too large, a few by over half. A weak moment can be several times too large, and even a large one may not be real."], "caution": "Some of these results are doubtful; see the notes after them.", "values": {"magnetic_order": "ferromagnetic", "kind_of_order_is_decided_in_this_method": false, "net_moment_μB_per_formula_unit": 2.19, "magnetisation_T": 0.21, "site_moments_μB": {"Ni1": 0.81, "Ni2": 0.54, "Pt1": 0.12, "Pt2": 0.12}, "spin_polarisation_at_fermi_level_percent": -31, "with_spin_orbit": {"sizes_of_spin_moments_μB": {"Ni": {"from": 0.48, "to": 0.73}}, "net_spin_moment_μB_per_formula_unit": 1.91}, "without_it_on_the_same_k_points": {"sizes_of_spin_moments_μB": {"Ni": {"from": 0.49, "to": 0.77}}, "net_spin_moment_μB_per_formula_unit": 1.99}, "list_of_orders": [{"order": "parallel spins", "energy_meV_per_magnetic_atom": 0}, {"order": "spins opposed in none of the Ni2–Ni2 pairs at 2.54 Å, half at 2.60 Å and all of the Ni1–Ni2 pairs at 4.00 Å", "energy_meV_per_magnetic_atom": 5.7}, {"order": "spins opposed in none of the Ni2–Ni2 pairs at 2.54 Å, none at 2.60 Å and all of the Ni1–Ni2 pairs at 4.00 Å", "energy_meV_per_magnetic_atom": 10.8}, {"order": "spins opposed in all of the Ni2–Ni2 pairs at 2.54 Å, none at 2.60 Å and all of the Ni1–Ni2 pairs at 4.00 Å", "energy_meV_per_magnetic_atom": 13.9}]}, "structure": {"cell": {"a": 8.116, "b": 3.872, "c": 7.933, "beta": 103.79}, "sites": [["Ni", "2a", 0, 0, 0], ["Ni", "4i", 0.339, 0, 0.4579], ["Pt", "4i", 0.0091, 0, 0.3323], ["Pt", "4i", 0.3367, 0, 0.11], ["Ga", "4i", 0.3248, 0, 0.7693]], "relaxed_in": "r²SCAN", "starting_structure": "a calculated one from the Alexandria database"}, "ground_state": {"method": "r²SCAN", "program": "dft", "energy_above_hull_meV_per_atom": 52}, "notes_on_the_results": {"notes": ["By their coarse meshes of k-points, the list's energies can be several meV off.", "The polarisation is averaged over about 0.1 eV, and is negative since it favours the minority spin.", "The magnetic order is undecided, since the lowest states are too close to rank with confidence. One of them has opposed spins and no net moment, and the values are for another.", "This is the lowest state found from 14 collinear starts. The list's distances and energies, per Ni, are from rougher runs with fewer k-points, on the structure relaxed from parallel spins. With the two compared states relaxed and with the full k-points, the best other state lies 1.1 meV per Ni higher. The list leaves out further states, from +12.8 up."]}}